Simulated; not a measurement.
{"formula": "Ba3V2O8", "space_group": "R-3m", "property": "relaxed structure and ground state", "method": {"name": "r²SCAN", "program": "VASP 6.6.1", "in_general": "The crystal is relaxed with density functional theory in VASP, a plane-wave PAW code, using r²SCAN, a meta-GGA functional, with spin. DFT starts from a learned potential's guess (PET-MAD or PET-OMat) where that lies near the starting structure, and from the starting structure too where the guess goes far. A few collinear magnetic orders are tried wherever a moment survives, and the relaxation keeps the starting symmetry unless such an order lowers it. All this is at 0 K, for perfectly ordered crystals, without zero-point energy, spin–orbit coupling, a Hubbard U or long-range dispersion forces. VASP gives the energies, forces and stresses, and our own optimiser moves the atoms and the cell, with the stress corrected for the finite cutoff."}, "structure": {"cell": {"a": 5.791, "c": 21.347}, "sites": [["Ba", "3a", 0, 0, 0], ["Ba", "6c", 0, 0, 0.2052], ["V", "6c", 0, 0, 0.4071], ["O", "6c", 0, 0, 0.3276], ["O", "18h", 0.161, 0.839, 0.5658]], "relaxed_in": "r²SCAN", "starting_structure": "a measured one from the Crystallography Open Database", "before_relaxation": {"space_group": "R-3m", "cell": {"a": 5.773, "c": 21.339}, "sites": [["Ba", "3a", 0, 0, 0], ["Ba", "6c", 0, 0, 0.2051], ["V", "6c", 0, 0, 0.4073], ["O", "6c", 0, 0, 0.3282], ["O", "18h", 0.1616, 0.8384, 0.5655]]}}, "values": {"volume_Å3_per_atom": 15.9, "density_g_per_cm3": 5.16, "formation_energy_eV_per_atom": -3.156, "cohesive_energy_eV_per_atom": 6.07, "band_gap_eV": 4.18, "least_direct_gap_eV": 4.34, "magnetic_order": "none"}, "measured": ["Measured at an unlisted temperature: a = 5.773 Å and c = 21.339 Å (Solid State Sciences 10, 370, 2008; COD 9017819). The relaxed volume is 0.7% larger. In the measured cell, the relaxed fractional coordinates put every atom within 0.02 Å of its measured place."], "notes_on_the_results": {"notes": ["Relaxed Ba₃V₂O₈: space group R-3m, 13 atoms in the primitive cell, 15.90 Å³ per atom, 5.16 g/cm³", "Neighbours: Ba1 has 12 O (6 at 2.76 and 6 at 3.35 Å). Ba2 has 10 O (1 at 2.61, 3 at 2.82 and 6 at 2.95 Å). V has 4 O (1 at 1.70 and 3 at 1.72 Å) [VO₄ tetrahedron]. O1 has 1 V at 1.70 Å and 4 Ba (1 at 2.61 and 3 at 3.35 Å). O2 has 1 V at 1.72 Å and 4 Ba (1 at 2.76, 1 at 2.82 and 2 at 2.95 Å). The shortest Ba–V distance is 3.54 Å, Ba–Ba 3.73 Å and V–V 3.96 Å.", "Formation energy: −3.156 eV per atom, from bcc Ba (space group Im-3m), bcc V (space group Im-3m) and O₂ molecules.", "Magnetism: no moments survive from a start with parallel spins.", "Band gap (r²SCAN): 4.18 eV, indirect, from the zone-boundary point k = (0, 0, 1.5) to the zone-boundary point k = (0.5, 0, 0.5). The least direct gap is 4.34 eV, at the zone-boundary point k = (0.5, 0, 0.5). Here k is in the reciprocal axes of the conventional cell."]}, "run_times": {"this_calculation": ["VASP, r²SCAN single point, 2 runs (13 atoms): 2.6 min (108 k-points) and 5.5 min (25 k-points, spin-polarised, light settings) on 4 vCPUs (AMD EPYC).", "The learned potential PET-OMat, finite-difference Hessian to precondition DFT's relaxation (13 atoms): 17 s on 4 vCPUs (AMD EPYC).", "VASP, r²SCAN relaxation (13 atoms, 25 k-points, 3 steps): 3.9 min on 4 vCPUs (Intel Xeon).", "VASP, r²SCAN single point with band energies (13 atoms, 4×4×4 k-mesh, bands at 117 k-points): 11 min on 4 vCPUs (AMD EPYC).", "Together these used 95 vCPU-minutes."]}}